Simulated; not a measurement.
{"formula": "BiPS4", "space_group": "Ibca", "property": "the band gap as a Kohn–Sham gap plus an explicit derivative discontinuity", "method": {"name": "the GLLB-SC potential, starting from the crystal as relaxed in r²SCAN+rVV10", "program": "GPAW 26.7.0", "run_in": "GLLB-SC", "in_general": "Kuisma and colleagues' potential (2010) models exact exchange, and jumps when an electron is added. It runs self-consistently on the ground state's structure, in any antiferromagnetic order, without spin–orbit coupling. Against measured gaps (Tran and Blaha's list, 2017), at measured cells, ours err by 0.35 eV without bias for 29 common s–p semiconductors. They average 0.8 eV too high for 19 wide-gap insulators, and 0.9 too low for four copper(I) compounds. GPAW gives the levels and the discontinuity, and our own scripts find the band edges. Any check in JDFTx uses pseudopotentials from an atomic solver of our own, since it can't read GPAW's files."}, "values": {"band_gap_in_GLLB-SC_in_eV": 2.95, "excess_of_the_least_direct_gap_over_the_band_gap_in_GLLB-SC_in_eV": 0}, "structure": {"cell": {"a": 11.058, "b": 10.6, "c": 19.535}, "sites": [["Bi", "8e", 0, 0.25, 0.1059], ["Bi", "8e", 0, 0.25, 0.3624], ["P", "8c", 0.0366, 0, 0.25], ["P", "8d", 0.25, 0.2814, 0], ["S", "16f", 0.0707, 0.0046, 0.6646], ["S", "16f", 0.0958, 0.1108, 0.4964], ["S", "16f", 0.1409, 0.1584, 0.2578], ["S", "16f", 0.2404, 0.1738, 0.0864]], "relaxed_in": "r²SCAN+rVV10", "starting_structure": "a measured one from the Crystallography Open Database"}, "notes_on_the_results": {"notes": ["Band gap in GLLB-SC, by GPAW, on the structure that r²SCAN+rVV10 gave: 2.95 eV, direct, at the zone-boundary point k = (0, 0, 1). Here k is in the reciprocal axes of the conventional cell.", "The Kohn–Sham levels lie 2.07 eV apart, and the derivative discontinuity raises the empty ones by 0.88 eV.", "Band gap in r²SCAN+rVV10 itself, by our DFT code in the ground state: 1.78 eV, direct, at the zone-boundary point k = (0, 0, 1)."]}, "run_times": {"this_calculation": ["GPAW, GLLB-SC ground state and band-edge search (48 atoms, 12 k-points): 2.9 h on 16 vCPUs (AMD EPYC)."]}}